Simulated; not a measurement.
{"formula": "Ca2FeIrO6", "space_group": "P2_1/c", "property": "relaxed structure and formation energy", "method": {"name": "r²SCAN+U (U = 2.5 eV on Fe)", "program": "Our DFT code, and our DFT code for spin–orbit coupling, in r²SCAN's locally collinear form", "known_error": "On oxides and halides with a U in our tests, it missed measured formation enthalpies by 0.03 eV per atom and volumes by 1% on average. Its competing phases and elements may have used any of our builds. Put on one zero, their energies agreed within 0.13 meV per atom in nine of ten, but about one magnetic run in fifty ended in another state."}, "notes": ["A learned potential took the relaxation's first steps, and DFT finished it. No distortion of lower symmetry was looked for, except any that an order of spins or orbitals brings, so the crystal may be unstable against one.", "The values with spin–orbit coupling rest on a further run, with no atom moved and the spins started along c. All the others leave it out. In our tests on six compounds, our DFT code and VASP differed by 0.01 eV per atom on average in the coupling's effect on the formation energy.", "The hull is built from a list of measured and predicted phases of these elements, in the same method. Most of those were relaxed by a learned potential and then loosely by DFT, which in a few left the potential's cell as it was.", "The energies of the metals with a U, and of O₂, F₂ and Cl₂, each have a shift that is fitted to measured formation enthalpies.", "A label such as O1 counts that element's sites, in the structure's order.", "The formation energy is relative to fcc Ca, Fe's fitted energy, fcc Ir and O₂'s fitted energy.", "Our list of phases has no other structure of this formula, so none was compared.", "The relaxed crystal is itself among the listed phases, one from the Materials Project.", "Its gap is called direct or indirect in the zone of the magnetic cell, which is twice as large as the crystal's primitive cell and folds its bands.", "The magnetic orders were compared without spin–orbit coupling, which is strong on Ir, and can change which is lowest.", "r²SCAN+U can choose the wrong magnetic order, or give one to a crystal that really has none."], "caution": "Some of these results are doubtful; see the notes after them.", "structure": {"cell": {"a": 5.367, "b": 5.506, "c": 9.41, "beta": 125.14}, "sites": [["Ca", "4e", 0.2594, 0.0543, 0.7477], ["Fe", "2a", 0, 0, 0], ["Ir", "2d", 0.5, 0, 0.5], ["O", "4e", 0.1614, 0.0254, 0.2498], ["O", "4e", 0.2492, 0.7035, 0.0475], ["O", "4e", 0.3536, 0.2107, 0.045]], "relaxed_in": "r²SCAN+U (U = 2.5 eV on Fe)", "before_relaxation": {"source": "a calculated one from the Materials Project", "space_group": "P2_1/c", "cell": {"a": 5.423, "b": 5.586, "c": 9.458, "beta": 124.94}, "sites": [["Ca", "4e", 0.2622, 0.0547, 0.7489], ["Fe", "2a", 0, 0, 0], ["Ir", "2d", 0.5, 0, 0.5], ["O", "4e", 0.1607, 0.0264, 0.252], ["O", "4e", 0.2506, 0.7014, 0.0464], ["O", "4e", 0.3509, 0.2071, 0.0484]]}}, "values": {"formation_energy_eV_per_atom": -2.16, "energy_above_hull_meV_per_atom": 3, "band_gap_eV": 0.18, "gap_is_direct": false, "least_direct_gap_eV": 0.3, "density_g_per_cm3": 6.2, "volume_Å3_per_atom": 11.37, "magnetic_order": "antiferromagnetic", "kind_of_order_is_decided_in_this_method": true, "net_moment_μB_per_formula_unit": 0.0, "formation_energy_with_spin_orbit_eV_per_atom": -2.176, "band_gap_with_spin_orbit_eV": 0.19, "dimensions_of_bonding": 3, "is_polar": false, "nearest_neighbours_Å": {"Ir–O": 1.93, "Fe–O": 1.99, "Ca–O": 2.31}, "neighbours": {"Ca": "8 O at 2.31 to 2.68 Å [1 more O at 3.13 Å]", "Fe": "6 O (4 at 1.99 and 2 at 2.05 Å) [FeO₆ octahedron]", "Ir": "6 O (2 at 1.93 and 4 at 1.99 Å) [IrO₆ octahedron]", "O1": "1 Ir at 1.99 Å, 1 Fe at 1.99 Å (Ir–O–Fe 151°) and 2 Ca at 2.31 and 2.38 Å", "O2": "1 Ir at 1.99 Å, 1 Fe at 1.99 Å (Ir–O–Fe 150°) and 3 Ca (1 at 2.33, 1 at 2.57 and 1 at 2.67 Å)", "O3": "1 Ir at 1.93 Å, 1 Fe at 2.05 Å (Ir–O–Fe 150°) and 3 Ca (1 at 2.36, 1 at 2.58 and 1 at 2.68 Å)"}, "shortest_distances_of_other_pairs_Å": {"Ca–Fe": 3.11, "Ca–Ir": 3.13, "Ca–Ca": 3.76, "Fe–Ir": 3.84}, "lowest_mixture_of_other_formulas": [{"formula": "Ca5Ir3O12", "space_group": "P-62m", "share_of_atoms": 0.5, "formation_energy_eV_per_atom": -2.248, "structure_is_from": "OQMD"}, {"formula": "Fe2O3", "space_group": "R-3c", "share_of_atoms": 0.25, "formation_energy_eV_per_atom": -1.703, "structure_is_from": "the Materials Project"}, {"formula": "Ca3IrO6", "space_group": "R-3", "share_of_atoms": 0.25, "formation_energy_eV_per_atom": -2.453, "structure_is_from": "OQMD"}], "energy_above_that_mixture_meV_per_atom": 3}, "notes_on_the_results": {"notes": ["Through its 8 O, Ca shares faces with 1 Fe and 1 Ir, edges with 4 Ca, 2 Fe and 2 Ir, and corners with 6 Ca, 1 Fe and 1 Ir. Through its 6 O, Fe shares faces with 2 Ca, edges with 4 Ca, and corners with 2 Ca and 6 Ir. Through its 6 O, Ir shares faces with 2 Ca, edges with 4 Ca, and corners with 2 Ca and 6 Fe.", "In its magnetic order, a distortion shifts atoms by up to 0.03 Å, which is averaged out in the structure that is given. Before that averaging, half of Fe has 6 O at 1.98 to 2.05 Å and half has 6 O at 1.98 to 2.07 Å.", "Occupations of the d shells' natural orbitals, out of 1 for each spin, with U = 2.5 eV on Fe: Fe, majority 1.00 × 3, 0.98 × 2 and minority 0.25, 0.23, 0.15, 0.12, 0.10.", "The electrons with a U may settle in several states, and this is the lowest that a search found in this cell.", "Spin–orbit coupling changes the gap by at most a third, and on average narrows the direct gaps by under a third of the least one, so the bands are taken not to be inverted by it.", "The crystal has moments on Ir, which has no U, and in our tests on such compounds so narrow a gap in r²SCAN+U was typically a seventh of HSE06's.", "That build's U acts on slightly different orbitals, and its runs started from the ground state's moments, but not from its filling of the orbitals. The two runs' gaps are 0.19 eV with the coupling and 0.20 eV without it. The gap with the coupling is given as it stands, so its difference from the ground state's own gap includes the change of PAW data. With the coupling, single spins ended up to 40° from their starting order and axis, so its changes include that.", "With spin–orbit coupling, Ir's spin density can point many ways within each atom, and r²SCAN has no unique form for that. The run with it takes the locally collinear form, which follows the spin's direction at each point. The gap and Ir's spin can depend strongly on that choice, and on the code. The projected form, which is our DFT code's default and takes only the spin along one axis, tends to give narrower gaps, and the multicollinear form wider ones. None is known to be the most accurate. We haven't tested this form's energies or densities of states against another code."]}, "run_times": {"relaxation_and_ground_state": ["The learned potential PET-OMat, first guess at the structure, which DFT may not use (20 atoms): 9 s on 4 vCPUs (AMD EPYC).", "Our DFT code, r²SCAN+U single point, 3 runs (20 atoms): from 18 s to 22 s (both of those: 36 k-points, spin-polarised) on 4 vCPUs (AMD EPYC), summing to 59 s.", "Our DFT code, r²SCAN+U single point, 37 runs (spin-polarised): from 9 s (20 atoms, 36 k-points) to 5.3 min (40 atoms, 240 k-points) on 16 vCPUs, summing to 36 min.", "Our DFT code, r²SCAN+U search for the lowest filling of the orbitals, 2 runs (20 atoms, 12 k-points, spin-polarised, light settings): 1.8 to 3.1 min each on 4 vCPUs (AMD EPYC).", "Our DFT code, r²SCAN+U search for the lowest filling of the orbitals (40 atoms, 8 k-points, spin-polarised, light settings): 22 s on 16 vCPUs (AMD EPYC).", "Our DFT code, r²SCAN+U relaxation, 12 runs (spin-polarised): from 31 s (20 atoms, 200 k-points, 5 steps) to 6.9 min (40 atoms, 96 k-points, 10 steps) on 16 vCPUs, summing to 32 min.", "Our DFT code, r²SCAN+U single point (20 atoms, 36 k-points, spin-polarised): 55 s on 4 vCPUs (AMD EPYC).", "Our DFT code, r²SCAN+U single point with band energies, 3 runs (40 atoms, 240 k-points, spin-polarised): from 3.6 min (bands at 15 k-points) to 6.8 min (bands at 175 k-points) on 16 vCPUs (AMD EPYC), summing to 14 min.", "Our DFT code, r²SCAN+U single point with band energies (40 atoms, 30 k-points, bands at 15 k-points, spin-polarised): 89 s on 16 vCPUs (Intel Xeon).", "Our DFT code, r²SCAN+U+SOC single point with band energies (40 atoms, 30 k-points, bands at 15 k-points, with a search for the band edges over many further k-points): 18 min on 16 vCPUs (Intel Xeon).", "Together these used 28 vCPU-hours."]}}